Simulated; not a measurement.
{"formula": "Na3Bi2MnSe6", "space_group": "P-1", "property": "refractive index and optical absorption", "method": {"name": "r²SCAN+rVV10 by independent particles, moved to HSE06's gap, without excitons, local fields, phonons or spin–orbit coupling", "program": "dft", "known_error": "We have no test on magnets, and in our tests on 54 other crystals with direct gaps over 1.2 eV, it missed the refractive index measured below the gap by 3% on average."}, "notes": ["HSE06 can hold up moments and open a false gap in a compound that is really a metal, as many with one d electron or a mixed valence are.", "The onsets share the error of HSE06's gap. In our tests on 44 magnetic insulators of 3d metals, HSE06 missed the measured gap, mostly an edge of absorption, by 0.7 eV on average, and was usually too wide.", "Coordinates of k are in the reciprocal axes of the conventional cell.", "The remaining notes are on the crystal's structure and ground state.", "Without spin–orbit coupling, the gap in r²SCAN+rVV10 of a compound of Pb, Bi or Po can be far wider than the real one, as it is in PbTe and Bi₂Te₃.", "r²SCAN+rVV10 can choose the wrong magnetic order, or give one to a crystal that really has none."], "caution": "Some of these results are doubtful; see the notes after them.", "values": {"refractive_index_at_long_wavelengths": 3.46, "electronic_permittivity": 12.0, "refractive_index_at_589_nm": 3.34, "refractive_index_at_589_nm_by_polarisation": {"nearly perpendicular to the ab plane": 2.91, "at 30° from b": 3.46, "at 59° from a": 3.62}, "birefringence_at_long_wavelengths": 0.52, "birefringence_at_589_nm": 0.716, "abbe_number": null, "onset_of_direct_absorption_at_1_per_μm_eV": 0.56, "onset_above_band_gap_eV": 0.23, "direct_absorption_at_589_nm_per_μm": 7.8, "efficiency_of_an_ideal_solar_cell_0.5_μm_thick_by_direct_absorption_percent": 5.9}, "structure": {"cell": {"a": 7.031, "b": 7.04, "c": 7.282, "alpha": 80.47, "beta": 71.19, "gamma": 60.7}, "sites": [["Na", "1a", 0, 0, 0], ["Na", "2i", 0.3266, 0.3481, 0.9987], ["Bi", "2i", 0.1611, 0.6648, 0.5006], ["Mn", "1f", 0.5, 0, 0.5], ["Se", "2i", 0.0964, 0.3194, 0.7433], ["Se", "2i", 0.2803, 0.9988, 0.2787], ["Se", "2i", 0.4265, 0.7028, 0.7226]], "relaxed_in": "r²SCAN+rVV10", "starting_structure": "a calculated one from the Alexandria database"}, "ground_state": {"method": "r²SCAN+rVV10", "program": "dft", "energy_above_hull_meV_per_atom": 33, "magnetic_order": "ferromagnetic"}, "notes_on_the_results": {"notes": ["Every transition is moved up by 0.36 eV, which makes the least direct gap 0.55 eV, as in HSE06. The band gap in HSE06 is 0.33 eV, and without phonons nothing is absorbed between the two.", "The transition across r²SCAN+rVV10's least direct gap, at a point near k = (0.29, 0.37, 0.38), is weak: its Kane energy 2|p|²/m is 0.17 eV, as a mean over polarisations. The first transition at that point whose mean Kane energy is 1 eV or more lies 2.05 eV higher.", "Some polarisation reaches 1 per μm at 0.55 eV, and at 0.67 eV all of them do, a spread of 0.12 eV. The first polarisation lies nearly perpendicular to the bc plane and the last at 23° from c, 89° apart.", "Up to 8 eV, the mean ε₂, smoothed by 0.1 eV, has peaks of 6.1 at 0.8 eV, 3.8 at 1.9 eV and 16 at 3.9 eV.", "Light of 589 nm lies above the direct gap, so the index there is the real part of a complex one, which we haven't tested and which can change fast with the wavelength. The mean index rises by 0.5690 from 656 to 486 nm, for an Abbe number of 4.1, which doesn't count, since the crystal absorbs at or near those wavelengths.", "Sunlight (AM1.5G) offers 68.2 mA/cm² above the band gap of 0.33 eV, of which a film 500 nm thick on a mirror, with no reflection at its front, absorbs 62.3 by direct transitions. With only the radiative loss of a perfect absorber with that gap, a film's efficiency would be 5.9%. That is as uncertain as the absorption near the edge.", "The shift exceeds the gap that it corrects, so the strength of the absorption near the edge is uncertain. Where that absorption is strong, the index is uncertain too, even at long wavelengths. In a magnet one shift for all transitions is crude, and those within an ion's own shell, which colour many such crystals, are missing. If p, d or f levels of Bi form a band edge, spin–orbit coupling mixes them, which can brighten a weak or forbidden transition, though not one that parity forbids, and can shrink the spread between polarisations.", "The remaining notes are on the crystal's structure and ground state.", "The crystal's relaxation began in space group C2/m with 12 atoms in the primitive cell, and didn't keep that symmetry."]}, "run_times": {"this_property": ["HSE06 single point with band energies, 5 runs (12 atoms, 3×3×3 k-mesh, spin-polarised): from 52 s (bands at 7 k-points) to 2.2 min (bands at 15 k-points) on 16 vCPUs (Intel Xeon), summing to 7.3 min.", "PBEsol+U single point, 2 runs (12 atoms, 8 k-points, spin-polarised): 12 s each on 4 vCPUs (Intel Xeon).", "PBEsol+U search for the lowest filling of the orbitals (12 atoms, 8 k-points, spin-polarised, light settings): 13 s on 4 vCPUs (Intel Xeon).", "r²SCAN+rVV10 single point with independent-particle optics (12 atoms, 150 k-points, 75-point k-mesh for the optics, 146 bands, k·p interpolation between the k-points, spin-polarised): 79 s on 16 vCPUs (Intel Xeon).", "r²SCAN+rVV10 single point with independent-particle optics (12 atoms, 150 k-points, 1 k-point for the optics, 21 empty bands, spin-polarised): 86 s on 16 vCPUs (Intel Xeon).", "Together these used 2.7 vCPU-hours."]}}